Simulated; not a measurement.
{"series": "Responses to fields and strains: Fluorite oxides with 1 Co on cation sites and 1 anion vacancy, in a cell of 32 formula units, stress-free", "what_changes": "the host", "about": "These values are gathered from the members' own records, and the series may have further members that aren't given here. A pair of members is compared in the methods that have both. The methods disagree on it if two put it in opposite orders, each by more than any stated margin, and it's otherwise too close to tell if one is within that margin. Signs are counted likewise. A percentage is null where the mean size is within the margin. Agreement between methods doesn't show that they're right.", "quantities": [{"quantity": "the polar phase's mean static permittivity", "methods_and_checks": ["DFT, for one domain at 0 K, from structures that the learned potential PET-MAD proposed. Each functional has its own relaxations. Against measurements, the static permittivity of stress-free cells in r²SCAN+rVV10 had errors of −31 to +145% (8 values) in HfO2 and its alloys and −11 to +27% (6 values) in ZrO2 and its alloys."], "members": [{"member": "Hf0.5Zr0.5O2", "note": "Its own record lists a doubt. In LDA the polar phase's gap is under 0.6 eV, where a functional's error in the gap can weigh heavily on the responses.", "r²SCAN+rVV10": 22.9, "r²SCAN": 23.6, "PBEsol": 24.3, "LDA": 23.0, "HSE06": 22.7}, {"member": "HfO2", "note": "Its own record lists a doubt. In LDA the polar phase's gap is under 0.6 eV, where a functional's error in the gap can weigh heavily on the responses.", "r²SCAN+rVV10": 20.8, "r²SCAN": 21.5, "PBEsol": 22.2, "LDA": 21.1, "HSE06": 20.6}, {"member": "ZrO2", "note": "Its own record lists a doubt. In HSE06 the polar cell would deform if it were wholly free, so its permittivity is only that of a held cell. In LDA the polar phase's gap is under 0.6 eV, where a functional's error in the gap can weigh heavily on the responses.", "r²SCAN+rVV10": 25.0, "r²SCAN": 25.7, "PBEsol": 26.3, "LDA": 24.8}]}, {"quantity": "the polar phase's e33, in C/m²", "methods_and_checks": ["DFT, for one domain at 0 K, from structures that the learned potential PET-MAD proposed. Each functional has its own relaxations. Signs are for an axis along the polarisation, as counted from the fluorite structure. This quantity wasn't checked against measurements in HfO2 or ZrO2."], "members": [{"member": "Hf0.5Zr0.5O2", "note": "Its own record lists a doubt. In LDA the polar phase's gap is under 0.6 eV, where a functional's error in the gap can weigh heavily on the responses.", "r²SCAN+rVV10": -1.38, "r²SCAN": -1.24, "PBEsol": -1.36, "LDA": -1.57, "HSE06": -1.2}, {"member": "HfO2", "note": "Its own record lists a doubt. In LDA the polar phase's gap is under 0.6 eV, where a functional's error in the gap can weigh heavily on the responses.", "r²SCAN+rVV10": -1.28, "r²SCAN": -1.18, "PBEsol": -1.28, "LDA": -1.42, "HSE06": -1.19}, {"member": "ZrO2", "note": "Its own record lists a doubt. In HSE06 the polar cell would deform if it were wholly free. In LDA the polar phase's gap is under 0.6 eV, where a functional's error in the gap can weigh heavily on the responses.", "r²SCAN+rVV10": -1.52, "r²SCAN": -1.35, "PBEsol": -1.48, "LDA": -1.75}], "agreement": {"margin": 0.015, "all methods": {"on_each_member's_sign": {"agree": 3, "disagree": 0}, "on_each_pair's_order": {"agree": 2, "disagree": 0, "too_close_to_tell": 1}}, "r²SCAN against r²SCAN+rVV10": {"on_each_member's_sign": {"agree": 3, "disagree": 0}, "on_each_pair's_order": {"agree": 3, "disagree": 0}, "mean_difference": 0.137, "mean_absolute_difference_as_percent_of_the_mean_size": 9.8, "mean_absolute_difference_in_changes_between_members_as_percent_of_their_mean_size": 29.2}, "PBEsol against r²SCAN+rVV10": {"on_each_member's_sign": {"agree": 3, "disagree": 0}, "on_each_pair's_order": {"agree": 3, "disagree": 0}, "mean_difference": 0.02, "mean_absolute_difference_as_percent_of_the_mean_size": 1.4, "mean_absolute_difference_in_changes_between_members_as_percent_of_their_mean_size": 16.7}, "LDA against r²SCAN+rVV10": {"on_each_member's_sign": {"agree": 3, "disagree": 0}, "on_each_pair's_order": {"agree": 3, "disagree": 0}, "mean_difference": -0.187, "mean_absolute_difference_as_percent_of_the_mean_size": 13.4, "mean_absolute_difference_in_changes_between_members_as_percent_of_their_mean_size": 37.5}, "HSE06 against r²SCAN+rVV10": {"on_each_member's_sign": {"agree": 2, "disagree": 0}, "on_each_pair's_order": {"agree": 0, "disagree": 0, "too_close_to_tell": 1}, "mean_difference": 0.135, "mean_absolute_difference_as_percent_of_the_mean_size": 10.2, "mean_absolute_difference_in_changes_between_members_as_percent_of_their_mean_size": 90.0}}}, {"quantity": "the polar phase's d33 with its plane clamped, in pm/V", "methods_and_checks": ["DFT, for one domain at 0 K, from structures that the learned potential PET-MAD proposed. Each functional has its own relaxations. Signs are for an axis along the polarisation, as counted from the fluorite structure. This quantity wasn't checked against measurements in HfO2 or ZrO2."], "members": [{"member": "Hf0.5Zr0.5O2", "note": "Its own record lists a doubt. In LDA the polar phase's gap is under 0.6 eV, where a functional's error in the gap can weigh heavily on the responses.", "r²SCAN+rVV10": -3.6, "r²SCAN": -3.23, "PBEsol": -3.72, "LDA": -4.14, "HSE06": -3.05}, {"member": "HfO2", "note": "Its own record lists a doubt. In LDA the polar phase's gap is under 0.6 eV, where a functional's error in the gap can weigh heavily on the responses.", "r²SCAN+rVV10": -3.21, "r²SCAN": -2.96, "PBEsol": -3.39, "LDA": -3.62, "HSE06": -2.97}, {"member": "ZrO2", "note": "Its own record lists a doubt. In HSE06 the polar cell would deform if it were wholly free. In LDA the polar phase's gap is under 0.6 eV, where a functional's error in the gap can weigh heavily on the responses.", "r²SCAN+rVV10": -4.14, "r²SCAN": -3.63, "PBEsol": -4.2, "LDA": -4.83}], "agreement": {"margin": 0.05, "all methods": {"on_each_member's_sign": {"agree": 3, "disagree": 0}, "on_each_pair's_order": {"agree": 3, "disagree": 0}}, "r²SCAN against r²SCAN+rVV10": {"on_each_member's_sign": {"agree": 3, "disagree": 0}, "on_each_pair's_order": {"agree": 3, "disagree": 0}, "mean_difference": 0.377, "mean_absolute_difference_as_percent_of_the_mean_size": 10.3, "mean_absolute_difference_in_changes_between_members_as_percent_of_their_mean_size": 28.0}, "PBEsol against r²SCAN+rVV10": {"on_each_member's_sign": {"agree": 3, "disagree": 0}, "on_each_pair's_order": {"agree": 3, "disagree": 0}, "mean_difference": -0.12, "mean_absolute_difference_as_percent_of_the_mean_size": 3.3, "mean_absolute_difference_in_changes_between_members_as_percent_of_their_mean_size": 12.9}, "LDA against r²SCAN+rVV10": {"on_each_member's_sign": {"agree": 3, "disagree": 0}, "on_each_pair's_order": {"agree": 3, "disagree": 0}, "mean_difference": -0.547, "mean_absolute_difference_as_percent_of_the_mean_size": 15.0, "mean_absolute_difference_in_changes_between_members_as_percent_of_their_mean_size": 30.1}, "HSE06 against r²SCAN+rVV10": {"on_each_member's_sign": {"agree": 2, "disagree": 0}, "on_each_pair's_order": {"agree": 1, "disagree": 0}, "mean_difference": 0.395, "mean_absolute_difference_as_percent_of_the_mean_size": 11.6, "mean_absolute_difference_in_changes_between_members_as_percent_of_their_mean_size": 79.5}}}, {"quantity": "the tetragonal phase's mean static permittivity", "methods_and_checks": ["DFT, for one domain at 0 K, from structures that the learned potential PET-MAD proposed. Each functional has its own relaxations. Against measurements, the static permittivity of stress-free cells in r²SCAN+rVV10 had errors of −31 to +145% (8 values) in HfO2 and its alloys and −11 to +27% (6 values) in ZrO2 and its alloys."], "members": [{"member": "Hf0.5Zr0.5O2", "note": "Its own record lists a doubt. In r²SCAN+rVV10 the tetragonal cell would deform if it were wholly free, so its permittivity is only that of a held cell. The other methods weren't tested for that.", "PBEsol": 68.0, "LDA": 44.8, "HSE06": 65.1}, {"member": "HfO2", "note": "In PBEsol the tetragonal cell has distorted with the cell's own period, and only 77% of the Hf and Zr that could have eight bonds keep them. That can halve its permittivity. The other methods are in a less distorted form. In r²SCAN+rVV10 the tetragonal cell would deform if it were wholly free, so its permittivity is only that of a held cell. The other methods weren't tested for that. The tetragonal phase's ions don't respond linearly to fields of ±1 MV/cm in r²SCAN+rVV10, so its linear values may hold only for much smaller ones.", "LDA": 57.2}, {"member": "ZrO2", "r²SCAN+rVV10": 47.6, "r²SCAN": 55.9, "PBEsol": 50.3, "LDA": 39.3, "HSE06": 52.4}]}, {"quantity": "the monoclinic phase's mean static permittivity", "methods_and_checks": ["DFT, for one domain at 0 K, from structures that the learned potential PET-MAD proposed. Each functional has its own relaxations. Against measurements, the static permittivity of stress-free cells in r²SCAN+rVV10 had errors of −31 to +145% (8 values) in HfO2 and its alloys and −11 to +27% (6 values) in ZrO2 and its alloys."], "members": [{"member": "Hf0.5Zr0.5O2", "note": "Its own record lists a doubt. In LDA the monoclinic phase's gap is under 0.6 eV, where a functional's error in the gap can weigh heavily on the responses.", "r²SCAN+rVV10": 18.2, "r²SCAN": 18.6, "PBEsol": 19.2, "LDA": 18.3, "HSE06": 17.9}, {"member": "HfO2", "note": "Its own record lists a doubt. In LDA the monoclinic phase's gap is under 0.6 eV, where a functional's error in the gap can weigh heavily on the responses.", "r²SCAN+rVV10": 17.0, "r²SCAN": 17.4, "PBEsol": 18.0, "LDA": 17.3, "HSE06": 16.7}, {"member": "ZrO2", "note": "Its own record lists a doubt. In LDA the monoclinic phase's gap is under 0.6 eV, where a functional's error in the gap can weigh heavily on the responses.", "r²SCAN+rVV10": 19.5, "r²SCAN": 19.8, "PBEsol": 20.4, "LDA": 19.3, "HSE06": 19.0}], "agreement": {"margin": 0.2, "all methods": {"on_each_member's_sign": {"agree": 3, "disagree": 0}, "on_each_pair's_order": {"agree": 3, "disagree": 0}}, "r²SCAN against r²SCAN+rVV10": {"on_each_member's_sign": {"agree": 3, "disagree": 0}, "on_each_pair's_order": {"agree": 3, "disagree": 0}, "mean_difference": 0.367, "mean_absolute_difference_as_percent_of_the_mean_size": 2.0, "mean_absolute_difference_in_changes_between_members_as_percent_of_their_mean_size": 4.0}, "PBEsol against r²SCAN+rVV10": {"on_each_member's_sign": {"agree": 3, "disagree": 0}, "on_each_pair's_order": {"agree": 3, "disagree": 0}, "mean_difference": 0.967, "mean_absolute_difference_as_percent_of_the_mean_size": 5.3, "mean_absolute_difference_in_changes_between_members_as_percent_of_their_mean_size": 4.0}, "LDA against r²SCAN+rVV10": {"on_each_member's_sign": {"agree": 3, "disagree": 0}, "on_each_pair's_order": {"agree": 3, "disagree": 0}, "mean_difference": 0.0667, "mean_absolute_difference_as_percent_of_the_mean_size": 1.1, "mean_absolute_difference_in_changes_between_members_as_percent_of_their_mean_size": 20.0}, "HSE06 against r²SCAN+rVV10": {"on_each_member's_sign": {"agree": 3, "disagree": 0}, "on_each_pair's_order": {"agree": 3, "disagree": 0}, "mean_difference": -0.367, "mean_absolute_difference_as_percent_of_the_mean_size": 2.0, "mean_absolute_difference_in_changes_between_members_as_percent_of_their_mean_size": 8.0}}}]}